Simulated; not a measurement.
{"formula": "Zn3BeTe4", "space_group": "I-42m", "property": "refractive index and optical absorption", "method": {"name": "r²SCAN with spin–orbit coupling, by independent particles, with the shift that would give HSE06's gap without the coupling, and without excitons, local fields or phonons", "program": "dft", "known_error": "In our tests it missed 15 measured gaps of compounds of Tl, Pb or Bi by 0.4 eV on average, mostly too low, and eight refractive indices were 4% too high."}, "notes": ["Each transition is smeared by 0.1 eV, which limits how well an onset is placed.", "The onsets share the error of HSE06's gap. In our tests on 150 semiconductors to which it gave 1 to 4 eV, HSE06 missed the measured gap by 0.3 eV on average, and was up to about 1 eV too narrow in ionic ones.", "The remaining notes are on the crystal's structure and ground state.", "The gap in r²SCAN+rVV10 is typically 20 to 30% too narrow, by our tests.", "With spin–orbit coupling a gap in r²SCAN+rVV10 is usually too narrow, so it needn't be nearer the real one than the gap without."], "values": {"refractive_index_at_long_wavelengths": 2.7, "electronic_permittivity": 7.31, "refractive_index_at_589_nm": 2.94, "refractive_index_at_589_nm_by_polarisation": {"across c": 2.94, "along c": 2.93}, "birefringence_at_long_wavelengths": 0.009, "birefringence_at_589_nm": 0.013, "abbe_number": null, "onset_of_direct_absorption_at_1_per_μm_eV": 2.62, "onset_above_band_gap_eV": 0.11, "onset_of_direct_absorption_at_10_per_μm_eV": 3.38, "direct_absorption_at_589_nm_per_μm": 0, "efficiency_of_an_ideal_solar_cell_0.5_μm_thick_by_direct_absorption_percent": 9.6}, "structure": {"cell": {"a": 5.972, "c": 11.918}, "sites": [["Zn", "2a", 0, 0, 0], ["Zn", "4d", 0, 0.5, 0.25], ["Be", "2b", 0, 0, 0.5], ["Te", "8i", 0.2368, 0.2368, 0.3802]], "relaxed_in": "r²SCAN+rVV10", "starting_structure": "a calculated one from the Alexandria database"}, "ground_state": {"method": "r²SCAN+rVV10", "program": "dft", "energy_above_hull_meV_per_atom": 6, "magnetic_order": "none"}, "notes_on_the_results": {"notes": ["Every transition is moved up by 0.42 eV, which without the coupling would make the least direct gap 2.81 eV, as in HSE06. The coupling narrows r²SCAN's least direct gap by 0.27 eV, to 2.11 eV, which the shift makes 2.54 eV. It narrows r²SCAN's band gap by 0.28 eV, and the same change turns the 2.79 eV in HSE06 into 2.51 eV.", "The polarisations' onsets lie close together: their spread, from where one reaches 1 per μm to where all do, is 0.03 eV.", "Up to 10 eV, the mean ε₂, smoothed, has a peak of 18 at 5.3 eV.", "The mean index rises by 0.2416 from 656 to 486 nm, for an Abbe number of 8.0, which doesn't count, since the crystal absorbs at or near those wavelengths.", "Sunlight (AM1.5G) offers 6.1 mA/cm² above the band gap of 2.51 eV, of which a film 500 nm thick on a mirror, with no reflection at its front, absorbs 4.8. With only the radiative loss of a perfect absorber with that gap, a film's efficiency would be 9.6%.", "Without the coupling, by the same functional and shift, absorption would reach 1 per μm at 2.86 eV, which is 0.07 eV above its band gap of 2.79 eV; the index at 589 nm would be 2.92; the Abbe number would be 9.5; a film's efficiency would be 6.0%."]}, "run_times": {"this_property": ["r²SCAN single point, 2 runs (8 atoms): 8 s (200 k-points) and 13 s (75 k-points) on 4 vCPUs.", "r²SCAN single point with band energies, 2 runs (8 atoms, 75 k-points): 8 s (bands at 25 k-points) and 21 s (bands at 49 k-points) on 4 vCPUs.", "HSE06 single point with band energies (8 atoms, 75 k-points, bands at 5 k-points): 35 s on 16 vCPUs (AMD EPYC).", "r²SCAN+SOC single point with band energies (8 atoms, 75 k-points, with a search for the band edges over many further k-points): 13 s on 16 vCPUs (AMD EPYC).", "r²SCAN+SOC single point with independent-particle optics (8 atoms, 75 k-points, 9,375-point k-mesh for the optics, 78 empty bands): 15 min on 32 vCPUs (AMD EPYC).", "r²SCAN single point with independent-particle optics (8 atoms, 75 k-points, 9,375-point k-mesh for the optics, 39 empty bands): 3.5 min on 16 vCPUs (AMD EPYC).", "r²SCAN single point with independent-particle optics (8 atoms, 75 k-points, 39 empty bands): 63 s on 4 vCPUs (Intel Xeon).", "Together these used 9.3 vCPU-hours."]}}